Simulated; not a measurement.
{"formula": "SrAl4", "space_group": "I4/mmm", "property": "core-level shift in X-ray photoemission", "of": {"line": "Sr 3d", "reference": "strontium, in space group 225"}, "method": {"name": "r²SCAN without spin–orbit coupling, with a core electron lifted to the Fermi level on one atom in a supercell of 40 atoms, and the valence electrons relaxed (ΔSCF). Our own script subtracts the reference crystal's result", "program": "VASP 6.6.1", "known_error": "In our tests on 43 lines of metals it missed the measured shifts by 0.3 eV on average, and Pd's and Pt's in intermetallics were about 0.6 too high."}, "notes": ["A positive shift is a higher binding energy than the reference's. The initial-state part is from the level's depth in the ground state, and the screening part is positive where the hole is screened less well than in the reference. Satellites, vibrations and surfaces are left out.", "The level's depth is from the crystal's own cell, and the screening part from two runs of the supercell with the same settings, with the hole and without. There the hole's atom is a species of its own, and the others may have softer PAW files.", "The reference was calculated at its measured structure."], "structure": {"cell": {"a": 4.455, "c": 11.208}, "sites": [["Sr", "2a", 0, 0, 0], ["Al", "4d", 0, 0.5, 0.25], ["Al", "4e", 0, 0, 0.3833]], "relaxed_in": "r²SCAN", "starting_structure": "a calculated one from the Materials Project"}, "values": {"binding_energy_from_the_fermi_level_eV": 133.36, "binding_energy_shift_eV": -0.84, "initial_state_part_eV": -0.99, "screening_part_eV": 0.15, "counted_from": "the Fermi level", "reference_counted_from": "the Fermi level"}, "ground_state": {"method": "r²SCAN", "program": "our DFT code", "energy_above_hull_meV_per_atom": 0, "magnetic_order": "none"}, "run_times": {"this_property": ["VASP, r²SCAN ground state with its core levels, 2 runs: 19 s (1 atom, 16×16×16 k-mesh) and 27 s (5 atoms, 864 k-points) on 16 vCPUs.", "VASP, r²SCAN ΔSCF core-level binding energy from a ground state and a core-hole run, 2 runs: 3.5 min (40 atoms, 32 k-points) and 13 min (27 atoms, 16 k-points) on 16 vCPUs (Intel Xeon).", "Together these used 4.6 vCPU-hours.", "Its runs, timed or not, include those on its reference."]}}